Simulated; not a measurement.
{"formula": "Ca2CuO2F2", "space_group": "I4/mmm", "property": "magnetic ordering temperature, exchange couplings and magnons", "method": {"name": "r²SCAN linear response, with a classical Monte Carlo", "program": "The DFT code and UppASD 6.0.2"}, "notes": ["The spins are turned slightly, with all the electrons free to relax, and the energy is mapped on E = −Σ J e·e over pairs of unit vectors, so a positive J favours parallel spins.", "The response leaves out the U with which the crystal was relaxed.", "The Curie–Weiss temperature is much rougher than an ordering temperature, and can have the wrong sign where couplings compete.", "A coupling's neighbours are the number of such pairs that an atom of its first site has, on average.", "With the same couplings, quantum spins S would have mean-field and Curie–Weiss temperatures (S + 1)/S times as large as these classical ones.", "The remaining notes are on the crystal's structure and ground state.", "In our tests on ten oxides and oxychlorides of divalent Cu, the gap in r²SCAN with a U missed measured ones by 0.4 eV on average, and was from 1.0 too narrow to 0.4 too wide.", "r²SCAN+U can choose the wrong magnetic order, or give one to a crystal that really has none."], "caution": "Some of these results are doubtful; see the notes after them.", "values": {"neel_temperature_K": 188, "mean_field_temperature_K": 406, "curie_weiss_temperature_K": -350, "model_keeps_the_order": true, "magnon_bandwidth_meV": 554, "fastest_magnon_speed_km_per_s": 160, "mean_spins_with_what_they_induce_μB": {"Cu": 0.59}, "chief_couplings": [{"pair": "Cu–Cu", "distance_Å": 3.85, "neighbours": 4, "spins": "opposed", "J_meV": -21.3}, {"pair": "Cu–Cu", "distance_Å": 5.44, "neighbours": 4, "spins": "parallel", "J_meV": 8.4}, {"pair": "Cu–Cu", "distance_Å": 7.7, "neighbours": 4, "spins": "parallel", "J_meV": -8.2}, {"pair": "Cu–Cu", "distance_Å": 8.6, "neighbours": 8, "spins": "opposed", "J_meV": -1.8}, {"pair": "Cu–Cu", "distance_Å": 10.88, "neighbours": 4, "spins": "parallel", "J_meV": 3.5}]}, "structure": {"cell": {"a": 3.848, "c": 11.754}, "sites": [["Ca", "4e", 0, 0, 0.3652], ["Cu", "2a", 0, 0, 0], ["O", "4c", 0, 0.5, 0], ["F", "4d", 0, 0.5, 0.25]], "relaxed_in": "r²SCAN+U (U = 3 eV on Cu)", "starting_structure": "a calculated one, made by putting other elements into a structure from the Materials Project or the Crystallography Open Database and relaxing it with the learned potential PET-OMat"}, "ground_state": {"method": "r²SCAN+U", "program": "dft", "energy_above_hull_meV_per_atom": 13, "magnetic_order": "antiferromagnetic"}, "notes_on_the_results": {"notes": ["In this calculation it is an insulator, with a gap of 0.42 eV. That is judged on a k-mesh, between whose points so narrow a gap may close.", "All of one atom's couplings add up to: Cu +105 meV. In such a sum each counts as positive where it favours this order. The model fades them out between 7 and 14 Å, and each sum is of the faded ones, though the chief couplings are given whole. In the model, parallel spins lie 98 meV per spin above this order, with the structure held.", "This order isn't quite stable in the model, but cooling it in UppASD finds nothing that is lower by a thousandth of its energy.", "In one direction its order has next to no stiffness, since its layers or chains are hardly coupled or since couplings cancel, and a lone layer or chain of such spins never quite orders. So the Monte Carlo's figure is only an estimate: the temperature at which the order spreads across the finite sample that was simulated, or across one of its layers. Whether and where the real crystal orders would depend on its anisotropy and on quantum fluctuations, which are left out.", "The magnons are from linear spin-wave theory without anisotropy. The long waves' speed in the slowest direction couldn't be settled. The highest magnons lie above this calculation's gap of about 0.42 eV, though the theory assumes that they lie far below the electrons' own excitations. So their bandwidth may be far too high.", "The response is on a k-mesh of 162 points, with a smearing of 0.05 eV.", "On Cu, r²SCAN's magnons are probably too high, as Sr₂CuO₂Cl₂'s are by nearly half."]}, "run_times": {"this_property": ["r²SCAN single point (14 atoms, 96 k-points, spin-polarised, light settings): 29 s on 4 vCPUs (AMD EPYC).", "r²SCAN single point with exchange couplings (14 atoms, 162 k-points, spin-polarised): 3.7 min on 16 vCPUs (Intel Xeon).", "UppASD, classical Heisenberg Monte Carlo temperature scan with the model's ground state and spin waves (2 spins and 126 couplings per cell, supercells of some thousands of spins): 4.2 min on 2 vCPUs (AMD EPYC).", "Together these used 70 vCPU-minutes."]}}